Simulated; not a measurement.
{"material": "P-6m2 MoP(10-11) on Fm-3m VH₂(111)", "family": "joints between two conductors", "design": {"substrate": "VH2", "film": "MoP", "fit": 1}, "method": "One abrupt interface between two stoichiometric slabs in vacuum, at 0 K, with the film strained to the substrate. Indices are on the axes of each space group's standard setting. Each crystal was relaxed beforehand in r²SCAN+rVV10 in VASP. The learned potential PET-MAD ranked its faces and endings, and with D3 chose the arrangement, and but for magnetic metals and some other magnets set the film's thinning and inner displacements and each slab's far face, which DFT holds as they are. r²SCAN+rVV10 in our DFT code (PAW, 480 eV, dipole correction) relaxed up to 6 Å on each side of the interface, and the same atoms of each slab alone, for up to three pairs of endings. The values are those of the pair with the highest work of separation less the cost of its two cuts, which is the potential's less what the bare slabs gain in DFT.", "check_against_measurements": {"summary": "The works were compared with published values for 30 pairs. The 6 pairs of solid elements, whose values rest on estimated surface energies, were 0.27 J/m² off (root mean square), but the 24 of a metal on a carbide, nitride or boride, mostly measured as liquid drops and then raised by 28% (the median by which the solid metals' calculated surface energies exceed their liquids' measured surface tensions), were 1.3 J/m² too high on average, and their differences hardly beat predicting none (1.15 against 1.26 J/m²). The work functions of 41 faces, nearly all of elements, were 0.31 eV off, and 0.11 eV too low on average. Works between other compounds, and the distance, are unchecked. About a fifth of the library was added after this comparison: most of its magnets, ordered alloys and semimetals, every crystal of over 24 atoms, and those with Pr, Nd or a noble gas.", "properties": {"work of separation": {"bar": "missed, with an error in a change of 1.18 J/m², against a bar of 0.45 and 1.44 for predicting no change", "least_change_taken_as_resolved": "1.45 J/m²"}, "contact potential": {"bar": "missed, with an error in a change of 0.41 eV, against a bar of 0.30 and 0.82 for predicting no change", "least_change_taken_as_resolved": "0.45 eV"}}}, "warnings": ["VH₂ is taken to have no magnetic order, and so has no spin here, whether or not r²SCAN would give it a moment.", "Nothing tests how far the two crystals would react in time, or whether this interface could be grown. Other faces, endings or oxygen contents can give very different values."], "substrate": {"formula": "VH2", "space_group": "Fm-3m", "lattice_lengths_A": [4.182, 4.182, 4.182], "face": "(111)", "cells_in_the_ending": 1, "outer_planes_before_relaxing": "H, V at 0.6 Å, H at 1.2 Å, H at 2.4 Å", "on_the_relaxed_bare_face": "each element's outermost atom lies at a depth of 0.0 Å for H and 0.8 Å for V", "bare_work_function_eV": 4.54}, "film": {"formula": "MoP", "space_group": "P-6m2", "lattice_lengths_A": [3.229, 3.229, 3.18], "face": "(10-11)", "cells_in_the_ending": 1, "outer_planes_before_relaxing": "Mo, P at 0.4 Å, Mo at 2.1 Å, P at 2.5 Å", "on_the_relaxed_bare_face": "each element's outermost atom lies at a depth of 0.0 Å for P and 0.1 Å for Mo", "note": "The lattice lengths are the unstrained crystal's, and the bare levels the strained film's.", "bare_work_function_eV": 4.72}, "fit": "5 cells of MoP(10-11) on 9 of VH₂(111), with [1-543] along [10-1], in 68.1 Å² and 168 atoms; the film is strained by +4.7% and −4.8% in the plane and +0.2% along its normal", "values": {"work_of_separation_J_per_m2": 2.62, "shortest_distance_across_A": 1.91, "contact_potential_eV": 0.18}, "standard_errors": {}, "definitions": {"work_of_separation_J_per_m2": "The energy to part the interface into two relaxed slabs, with the film still strained.", "shortest_distance_across_A": "The shortest distance between an atom of the substrate and one of the film.", "contact_potential_eV": "The film's work function less the substrate's, on the bare faces that join."}, "search": ["the learned potential PET-MAD, with D3's dispersion, relaxed 32 placings, and has a work of separation of 2.93 J/m² for this one", "VH₂ ends, before relaxing and in one cell of its face, in H, V at 0.6 Å, H at 1.2 Å, H at 2.4 Å", "MoP ends, before relaxing and in one cell of its face, in Mo, P at 0.4 Å, Mo at 2.1 Å, P at 2.5 Å"], "other_endings": [], "bonding": "shortest distance across 1.91 Å (Mo–H, the film's atom first); contacts within 1.17 times their covalent radii and 0.7 Å of both atoms' shortest: Mo–H 7.3 per nm² at 1.91–1.98 Å, P–V 11.7 per nm² at 2.45–3.02 Å, Mo–V 4.4 per nm² at 2.57–2.62 Å", "structure": {"cell_A": [[8.871, 0.0, 0.0], [-4.435, 7.682, 0.0], [0.0, 0.0, 34.56]], "symbols": "H V H H V H H V H H V H H V H H V H H V H H V H H V H H V H H V H H V H H V H H V H H V H H V H H V H H V H H V H H V H H V H H V H H V H H V H H V H H V H H V H H V H H V H H V H H V H H V H H V H H V H H V H H V H P Mo P Mo P Mo P Mo P Mo P Mo P Mo P Mo P Mo P Mo P Mo P Mo P Mo P Mo P Mo P Mo P Mo P Mo P Mo P Mo P Mo P Mo P Mo P Mo P Mo P Mo P Mo P Mo P Mo P Mo", "substrate_atoms": 108, "positions_from_the_learned_potential_A": [[0.0, 1.7, 6.79], [4.44, 7.67, 7.56], [1.48, 0.84, 8.09], [4.43, 7.68, 9.3], [1.48, 0.85, 9.91], [-0.0, 1.7, 10.5], [1.47, 0.85, 11.72], [-0.02, 1.7, 12.32], [4.43, 7.68, 12.92], [-0.08, 1.66, 14.09], [4.32, 7.64, 14.8], [1.39, 0.81, 14.97], [-1.48, 4.26, 6.79], [7.39, 2.55, 7.56], [-0.0, 3.41, 8.09], [7.39, 2.56, 9.3], [-0.0, 3.41, 9.91], [-1.48, 4.27, 10.5], [-0.01, 3.41, 11.72], [-1.46, 4.27, 12.33], [7.38, 2.56, 12.88], [-1.37, 4.25, 14.15], [7.29, 2.51, 14.71], [-0.04, 3.25, 15.37], [-2.96, 6.82, 6.79], [5.91, 5.11, 7.56], [-1.48, 5.97, 8.09], [5.91, 5.12, 9.3], [-1.48, 5.97, 9.91], [-2.96, 6.83, 10.5], [-1.5, 5.96, 11.72], [-2.96, 6.84, 12.34], [-2.94, 5.13, 12.91], [-2.96, 6.84, 14.13], [-2.81, 5.15, 14.75], [-1.39, 6.13, 15.27], [2.96, 1.7, 6.79], [-1.48, 7.67, 7.56], [4.43, 0.84, 8.09], [-1.48, 7.68, 9.3], [4.43, 0.85, 9.91], [2.95, 1.7, 10.5], [4.42, 0.84, 11.7], [2.96, 1.72, 12.31], [-1.47, 7.68, 12.88], [2.97, 1.8, 14.11], [2.96, 0.14, 14.73], [4.53, 0.88, 15.4], [1.48, 4.26, 6.79], [1.48, 2.55, 7.56], [2.96, 3.41, 8.09], [1.48, 2.56, 9.3], [2.95, 3.41, 9.91], [1.48, 4.27, 10.5], [2.95, 3.42, 11.71], [1.46, 4.27, 12.32], [1.46, 2.56, 12.9], [1.46, 4.24, 14.1], [1.43, 2.5, 14.72], [2.87, 3.45, 15.25], [0.0, 6.82, 6.79], [0.0, 5.11, 7.56], [1.48, 5.97, 8.09], [-0.0, 5.12, 9.3], [1.48, 5.97, 9.91], [-0.0, 6.83, 10.5], [1.48, 5.96, 11.71], [-0.02, 6.8, 12.31], [0.01, 5.11, 12.99], [-0.05, 6.77, 14.11], [0.1, 5.08, 15.02], [1.59, 6.02, 15.12], [5.91, 1.7, 6.79], [1.48, 7.67, 7.56], [7.39, 0.84, 8.09], [1.48, 7.68, 9.3], [7.39, 0.85, 9.91], [5.91, 1.7, 10.5], [7.39, 0.86, 11.7], [5.89, 1.72, 12.28], [1.47, 7.68, 12.75], [5.81, 1.72, 14.04], [1.44, 7.64, 14.53], [7.21, 0.83, 15.25], [4.44, 4.26, 6.79], [4.44, 2.55, 7.56], [5.91, 3.41, 8.09], [4.43, 2.56, 9.3], [5.91, 3.41, 9.91], [4.43, 4.27, 10.5], [5.93, 3.43, 11.71], [4.46, 4.26, 12.31], [4.43, 2.57, 12.9], [4.5, 4.28, 14.09], [4.43, 2.62, 14.81], [5.92, 3.43, 15.22], [2.96, 6.82, 6.79], [2.96, 5.11, 7.56], [4.43, 5.97, 8.09], [2.96, 5.12, 9.3], [4.43, 5.97, 9.91], [2.95, 6.83, 10.5], [4.46, 5.97, 11.71], [2.98, 6.83, 12.27], [2.97, 5.11, 12.82], [2.95, 6.8, 14.04], [2.99, 5.1, 14.61], [4.46, 5.9, 15.23], [0.2, 1.13, 27.77], [-2.95, 6.58, 27.26], [2.47, 0.26, 25.61], [0.17, 1.17, 25.29], [1.19, 2.48, 23.53], [2.46, 0.28, 23.19], [0.82, 0.05, 21.41], [1.2, 2.46, 21.11], [-1.34, 6.85, 19.39], [0.84, 0.06, 19.0], [1.92, 1.34, 17.08], [2.19, 3.83, 17.0], [5.52, 4.2, 27.77], [6.81, 1.97, 27.26], [-1.08, 3.34, 25.61], [5.49, 4.25, 25.29], [-2.35, 5.55, 23.53], [-1.09, 3.36, 23.19], [6.14, 3.12, 21.42], [-2.35, 5.54, 21.12], [-0.44, 2.25, 19.35], [6.15, 3.14, 19.0], [-1.76, 4.4, 17.11], [-1.41, 6.8, 17.06], [1.98, 7.27, 27.77], [3.26, 5.04, 27.26], [4.25, 6.41, 25.61], [1.95, 7.32, 25.29], [7.4, 0.94, 23.53], [4.24, 6.43, 23.19], [2.59, 6.2, 21.41], [7.4, 0.93, 21.1], [4.86, 5.34, 19.37], [2.57, 6.22, 18.99], [3.61, 7.57, 17.17], [-0.36, 2.28, 17.0], [2.86, 2.66, 27.77], [4.15, 0.43, 27.26], [5.13, 1.8, 25.61], [2.83, 2.71, 25.29], [3.86, 4.01, 23.53], [5.12, 1.82, 23.19], [3.48, 1.59, 21.42], [3.86, 4.01, 21.11], [5.76, 0.72, 19.34], [3.48, 1.58, 19.0], [4.47, 2.94, 17.22], [4.82, 5.37, 17.03], [-0.69, 5.73, 27.77], [0.6, 3.51, 27.26], [1.58, 4.87, 25.61], [-0.72, 5.78, 25.29], [0.31, 7.08, 23.53], [1.57, 4.89, 23.19], [-0.07, 4.66, 21.42], [0.32, 7.08, 21.11], [2.2, 3.8, 19.35], [-0.08, 4.65, 19.02], [0.88, 6.03, 17.17], [5.72, 0.79, 16.98]], "relaxed_positions_A": [[0.0, 1.7, 6.79], [4.44, 7.67, 7.56], [1.48, 0.84, 8.09], [4.43, 7.68, 9.3], [1.48, 0.85, 9.91], [-0.0, 1.7, 10.5], [1.48, 0.85, 11.72], [-0.01, 1.7, 12.32], [4.43, 7.68, 12.93], [-0.06, 1.65, 14.1], [4.32, 7.62, 14.79], [1.39, 0.78, 15.06], [-1.48, 4.26, 6.79], [7.39, 2.55, 7.56], [-0.0, 3.41, 8.09], [7.39, 2.56, 9.3], [-0.0, 3.41, 9.91], [-1.48, 4.27, 10.5], [0.0, 3.4, 11.72], [-1.45, 4.28, 12.32], [7.39, 2.57, 12.89], [-1.35, 4.26, 14.17], [7.33, 2.52, 14.71], [0.0, 3.26, 15.41], [-2.96, 6.82, 6.79], [5.91, 5.11, 7.56], [-1.48, 5.97, 8.09], [5.91, 5.12, 9.3], [-1.48, 5.97, 9.91], [-2.96, 6.83, 10.5], [-1.49, 5.97, 11.72], [-2.95, 6.83, 12.32], [-2.93, 5.12, 12.93], [-2.97, 6.84, 14.13], [-2.82, 5.13, 14.77], [-1.38, 6.11, 15.27], [2.96, 1.7, 6.79], [-1.48, 7.67, 7.56], [4.43, 0.84, 8.09], [-1.48, 7.68, 9.3], [4.43, 0.85, 9.91], [2.95, 1.7, 10.5], [4.43, 0.84, 11.71], [2.97, 1.7, 12.3], [-1.48, 7.68, 12.9], [2.99, 1.78, 14.13], [2.96, 0.12, 14.72], [4.51, 0.86, 15.44], [1.48, 4.26, 6.79], [1.48, 2.55, 7.56], [2.96, 3.41, 8.09], [1.48, 2.56, 9.3], [2.95, 3.41, 9.91], [1.48, 4.27, 10.5], [2.96, 3.41, 11.71], [1.47, 4.25, 12.33], [1.48, 2.54, 12.92], [1.46, 4.22, 14.12], [1.45, 2.48, 14.73], [2.88, 3.45, 15.28], [0.0, 6.82, 6.79], [0.0, 5.11, 7.56], [1.48, 5.97, 8.09], [-0.0, 5.12, 9.3], [1.48, 5.97, 9.91], [-0.0, 6.83, 10.5], [1.48, 5.96, 11.71], [-0.01, 6.8, 12.3], [0.02, 5.11, 13.01], [-0.02, 6.79, 14.13], [0.1, 5.08, 15.01], [1.61, 6.0, 15.14], [5.91, 1.7, 6.79], [1.48, 7.67, 7.56], [7.39, 0.84, 8.09], [1.48, 7.68, 9.3], [7.39, 0.85, 9.91], [5.91, 1.7, 10.5], [7.39, 0.86, 11.7], [5.9, 1.71, 12.3], [1.47, 7.67, 12.78], [5.85, 1.73, 14.07], [1.48, 7.66, 14.56], [7.23, 0.85, 15.33], [4.44, 4.26, 6.79], [4.44, 2.55, 7.56], [5.91, 3.41, 8.09], [4.43, 2.56, 9.3], [5.91, 3.41, 9.91], [4.43, 4.27, 10.5], [5.94, 3.42, 11.72], [4.46, 4.26, 12.32], [4.43, 2.57, 12.94], [4.52, 4.26, 14.11], [4.43, 2.61, 14.84], [5.93, 3.41, 15.27], [2.96, 6.82, 6.79], [2.96, 5.11, 7.56], [4.43, 5.97, 8.09], [2.96, 5.12, 9.3], [4.43, 5.97, 9.91], [2.95, 6.83, 10.5], [4.46, 5.96, 11.71], [2.98, 6.82, 12.27], [2.97, 5.11, 12.83], [2.96, 6.79, 14.06], [3.0, 5.08, 14.59], [4.47, 5.9, 15.26], [0.15, 1.19, 27.85], [-3.0, 6.65, 27.35], [2.42, 0.33, 25.7], [0.12, 1.24, 25.37], [1.15, 2.54, 23.61], [2.41, 0.35, 23.27], [0.78, 0.09, 21.48], [1.17, 2.51, 21.19], [-1.33, 6.83, 19.43], [0.83, 0.06, 19.05], [1.93, 1.31, 17.09], [2.19, 3.79, 17.04], [5.47, 4.26, 27.85], [6.76, 2.04, 27.35], [-1.13, 3.4, 25.7], [5.45, 4.31, 25.37], [-2.4, 5.61, 23.61], [-1.14, 3.42, 23.27], [6.11, 3.16, 21.49], [-2.39, 5.58, 21.19], [-0.45, 2.24, 19.41], [6.14, 3.15, 19.06], [-1.76, 4.36, 17.1], [-1.39, 6.76, 17.08], [1.93, 7.34, 27.85], [3.21, 5.11, 27.35], [4.2, 6.48, 25.7], [1.9, 7.39, 25.37], [7.36, 1.01, 23.61], [4.19, 6.5, 23.27], [2.56, 6.24, 21.48], [7.37, 0.98, 21.19], [4.86, 5.34, 19.43], [2.55, 6.23, 19.04], [3.61, 7.54, 17.21], [-0.36, 2.26, 17.03], [2.81, 2.73, 27.85], [4.1, 0.5, 27.35], [5.08, 1.87, 25.7], [2.78, 2.78, 25.37], [3.81, 4.08, 23.61], [5.07, 1.89, 23.27], [3.45, 1.63, 21.48], [3.82, 4.05, 21.19], [5.75, 0.72, 19.4], [3.46, 1.57, 19.04], [4.49, 2.92, 17.27], [4.81, 5.36, 17.07], [-0.73, 5.8, 27.85], [0.55, 3.57, 27.35], [1.54, 4.94, 25.7], [-0.76, 5.85, 25.37], [0.26, 7.15, 23.61], [1.53, 4.96, 23.27], [-0.1, 4.7, 21.48], [0.28, 7.13, 21.19], [2.2, 3.79, 19.41], [-0.09, 4.65, 19.06], [0.9, 5.99, 17.19], [5.71, 0.8, 17.01]], "largest_force_eV_per_A": 0.023}, "run_times": ["structure search with the learned potential PET-MAD and D3 (168 atoms): 248 s on 16 vCPUs (AMD EPYC).", "r²SCAN+rVV10 relaxation of a slab in our DFT code, 3 runs (60 to 168 atoms): 71 to 224 s each on 16 vCPUs (Intel Xeon).", "r²SCAN+rVV10 single point of a slab in our DFT code, 3 runs (60 to 168 atoms): 36 to 442 s each on 16 vCPUs (Intel Xeon)."]}